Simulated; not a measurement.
{"formula": "SrY2PdO5", "space_group": "P4/mbm", "property": "orbital make-up of the electronic states", "method": {"name": "r²SCAN, with Löwdin's projections of the states", "program": "our DFT code", "known_error": "In our tests on 61 crystals, our DFT code and VASP agreed within 0.05 eV on a centre and 1 point on a share nine times in ten, but another choice of orbitals often changes a share by 10 to 60% of itself, and typically moves a centre by 0.1 eV, or by 0.3 for an early metal's d and 0.7 for a metal's p."}, "notes": ["Our DFT code projects the states on free atoms' orbitals, made orthogonal by Löwdin's method, and our own script averages over energy, so counts and shares are approximate.", "A shell's centre is the mean energy of the middle 80% of its filled states, over all its element's atoms, and its marks are the means around their 10% and 90% points. Its count includes its share of the bonds, so a formally empty shell has one too.", "What a shell has below the lowest energy that is counted, as in the 2s bands of N, O and F, is left out, so its count can be short.", "Energies are from the valence-band top, and states are counted down to −12 eV. A shell may have gaps between its marks, so its centre is a mean and needn't be a level. Weight in a distant band can pull a mark far out, and the centre too.", "The shares of the highest filled and the lowest empty state are means over any states that are degenerate with them. Those within 0.3 eV can differ, since a flatter band nearby can outweigh that state.", "The rest of the states lies in shells that aren't named, such as most elements' outer s, or in no orbital, as between the atoms. Most metals' empty p shells aren't projected on, so their neighbours' counts and shares take in part of that weight.", "The empty d shell of Sr is projected on for the shares, and not for the counts.", "The d shells of Sr and Y are wide enough to take in part of the neighbours' states, so their weight in the filled states can be too high.", "The remaining notes are on the crystal's structure and ground state.", "In our tests on compounds of Rh, Ir, Pd, Pt or Au with oxygen or a halogen, the gap in r²SCAN was typically 30 to 50% narrower than HSE06's, which may itself be too wide."], "values": {"filled_shells": {"Y 4d": {"electrons_per_atom": 1.2, "centre_eV": -3.21, "lower_mark_eV": -5.2, "upper_mark_eV": -1.2}, "Pd 4d": {"electrons_per_atom": 8.5, "centre_eV": -2.55, "lower_mark_eV": -5.4, "upper_mark_eV": -0.4}, "O 2p": {"electrons_per_atom": 5.0, "centre_eV": -2.78, "lower_mark_eV": -5.0, "upper_mark_eV": -0.7}}, "shares_within_0.3_eV_of_the_valence_band_top_percent": {"O 2p": 60, "Pd 4d": 36, "Y 4d": 2, "Sr 4d": 1, "the rest": 2}, "shares_within_0.3_eV_of_the_conduction_band_bottom_percent": {"Pd 4d": 47, "O 2p": 35, "Y 4d": 9, "the rest": 10}, "shares_of_the_highest_filled_state_percent": {"O 2p": 72, "Pd 4d": 25, "Sr 4d": 2, "Y 4d": 1, "the rest": 1}, "shares_of_the_lowest_empty_state_percent": {"Pd 4d": 46, "O 2p": 32, "Y 4d": 11, "Sr 4d": 1, "the rest": 11}}, "structure": {"cell": {"a": 6.458, "c": 5.795}, "sites": [["Sr", "2a", 0, 0, 0], ["Y", "4h", 0.173, 0.673, 0.5], ["Pd", "2d", 0, 0.5, 0], ["O", "2b", 0, 0, 0.5], ["O", "8k", 0.3556, 0.8556, 0.2542]], "relaxed_in": "r²SCAN", "starting_structure": "a calculated one from the Alexandria database"}, "ground_state": {"method": "r²SCAN", "program": "our DFT code", "energy_above_hull_meV_per_atom": 56, "magnetic_order": "none"}, "run_times": {"this_property": ["Our DFT code, r²SCAN single point with density of states, 2 runs (18 atoms, 80 k-points, 810-point k-mesh for the density of states): 16 to 17 s each on 16 vCPUs (AMD EPYC).", "Of these, the runs added for the analysis of the shells (methods run: r²SCAN) used 4.3 vCPU-minutes.", "Of these, the runs added for the analysis of the band edges (methods run: r²SCAN) used 4.5 vCPU-minutes.", "A calculation may also rest on runs that weren't added for it."]}}